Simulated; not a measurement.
{"formula": "LiMg4Ru2H13", "space_group": "P6_3/mmc", "property": "effective masses", "method": {"name": "r²SCAN without spin–orbit coupling or phonons, as the bare bands' conductivity masses, averaged over each edge's carriers at 300 K", "program": "The DFT code and BoltzTraP2 26.3.1"}, "notes": ["A carrier's mass is the harmonic mean over directions.", "The distance to the next band is the least at one k-point, among the states within 0.1 eV of the edge.", "The remaining notes are on the crystal's structure and ground state.", "The gap in r²SCAN is typically 20 to 30% too narrow, by our tests."], "caution": "Some of these results are doubtful; see the notes after them.", "values": {"electron_mass_mₑ": 0.85, "electron_masses_by_direction_mₑ": {"in the ab plane": 0.77, "along c": 1.1}, "electron_density_of_states_mass_mₑ": 2.0, "effective_density_of_conduction_states_at_300_K_per_cm3": 7.2e+19, "conduction_bottom_at": "M", "distance_to_the_next_conduction_band_eV": 0.0, "hole_mass_mₑ": 15, "hole_masses_by_direction_mₑ": {"in the ab plane": 13, "along c": 20}, "hole_density_of_states_mass_mₑ": 18, "effective_density_of_valence_states_at_300_K_per_cm3": 1.9e+21, "valence_top_at": "M", "distance_to_the_next_valence_band_eV": 0.0}, "structure": {"cell": {"a": 4.673, "c": 18.259}, "sites": [["Li", "2c", "1/3", "2/3", 0.25], ["Mg", "4e", 0, 0, 0.149], ["Mg", "4f", "1/3", "2/3", 0.5526], ["Ru", "4f", "1/3", "2/3", 0.1044], ["H", "2b", 0, 0, 0.25], ["H", "12k", 0.1653, 0.3306, 0.0515], ["H", "12k", 0.5007, 1.0014, 0.6596]], "relaxed_in": "r²SCAN", "starting_structure": "a calculated one from the Materials Cloud three-dimensional crystals database, as copied in the data set Massive Atomic Diversity"}, "ground_state": {"method": "r²SCAN", "program": "dft", "energy_above_hull_meV_per_atom": 0, "magnetic_order": "none"}, "notes_on_the_results": {"on_the_method": {"known_error": "We have no test on bands as narrow as its holes', whose masses depend strongly on the functional, and whose real carriers often hop as small polarons."}}, "run_times": {"this_property": ["r²SCAN single point with band energies, 6 runs (40 atoms, 50 k-points): from 7 s (bands at 24 k-points) to 31 s (bands at 320 k-points) on 16 vCPUs (AMD EPYC), summing to 1.9 min.", "BoltzTraP2, band interpolation and Boltzmann transport (40 atoms, 12 bands, 230 irreducible k-points): 23 s on 4 vCPUs (AMD EPYC).", "Together these used 33 vCPU-minutes."]}}